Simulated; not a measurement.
{"formula": "Sr4CaTe5", "space_group": "I4/mmm", "property": "refractive index and optical absorption", "method": {"name": "r²SCAN with spin–orbit coupling, by independent particles, with the shift that would give HSE06's gap without the coupling, and without excitons, local fields or phonons", "program": "dft", "known_error": "In our tests it missed 15 measured gaps of compounds of Tl, Pb or Bi by 0.4 eV on average, mostly too low, and eight refractive indices were 4% too high."}, "notes": ["Each transition is smeared by 0.1 eV, which limits how well an onset is placed.", "The onsets share the error of HSE06's gap. In our tests on 150 semiconductors to which it gave 1 to 4 eV, HSE06 missed the measured gap by 0.3 eV on average, and was up to about 1 eV too narrow in ionic ones.", "The remaining notes are on the crystal's structure and ground state.", "The gap in r²SCAN+rVV10 is typically 20 to 30% too narrow, by our tests.", "With spin–orbit coupling a gap in r²SCAN+rVV10 is usually too narrow, so it needn't be nearer the real one than the gap without."], "structure": {"cell": {"a": 4.676, "c": 33.005}, "sites": [["Sr", "4e", 0, 0, 0.199], ["Sr", "4e", 0, 0, 0.4011], ["Ca", "2a", 0, 0, 0], ["Te", "2b", 0, 0, 0.5], ["Te", "4e", 0, 0, 0.0974], ["Te", "4e", 0, 0, 0.3002]], "relaxed_in": "r²SCAN+rVV10", "starting_structure": "a calculated one from the Alexandria database"}, "values": {"refractive_index_at_long_wavelengths": 2.35, "electronic_permittivity": 5.53, "refractive_index_at_589_nm": 2.53, "birefringence_at_long_wavelengths": 0.001, "birefringence_at_589_nm": 0.002, "abbe_number": null, "onset_of_direct_absorption_at_1_per_μm_eV": 2.93, "onset_above_band_gap_eV": 0.81, "onset_of_direct_absorption_at_10_per_μm_eV": 3.29, "direct_absorption_at_589_nm_per_μm": 0, "efficiency_of_an_ideal_solar_cell_0.5_μm_thick_by_direct_absorption_percent": 4.1}, "ground_state": {"method": "r²SCAN+rVV10", "program": "dft", "energy_above_hull_meV_per_atom": 10, "magnetic_order": "none"}, "notes_on_the_results": {"notes": ["Every transition is moved up by 0.32 eV, which without the coupling would make the least direct gap 2.46 eV, as in HSE06. The coupling narrows r²SCAN's least direct gap by 0.27 eV, to 1.86 eV, which the shift makes 2.19 eV. It narrows r²SCAN's band gap by 0.27 eV, and the same change turns the 2.40 eV in HSE06 into 2.13 eV.", "Direct absorption that is under 1 per μm, but can still matter in a thick piece, begins at the least direct gap of 2.19 eV.", "The polarisations' onsets lie close together: their spread, from where one reaches 1 per μm to where all do, is 0.01 eV.", "Up to 9 eV, the mean ε₂, smoothed, has a peak of 8.5 at 5.6 eV.", "The mean index rises by 0.1729 from 656 to 486 nm, for an Abbe number of 8.9, which doesn't count, since the crystal absorbs at or near those wavelengths.", "Sunlight (AM1.5G) offers 12.0 mA/cm² above the band gap of 2.13 eV, of which a film 500 nm thick on a mirror, with no reflection at its front, absorbs 2.5 by direct transitions. With only the radiative loss of a perfect absorber with that gap, a film's efficiency would be 4.1%.", "Without the coupling, by the same functional and shift, absorption would reach 1 per μm at 3.13 eV, which is 0.73 eV above its band gap of 2.40 eV; the index at 589 nm would be 2.52; a film's efficiency would be 2.7%."]}, "run_times": {"this_property": ["r²SCAN single point, 2 runs (10 atoms): 10 s (25 k-points) and 18 s (128 k-points) on 4 vCPUs (AMD EPYC).", "r²SCAN single point with band energies, 2 runs (10 atoms, 25 k-points): 14 s (bands at 29 k-points) and 26 s (bands at 49 k-points) on 4 vCPUs (AMD EPYC).", "HSE06 single point with band energies (10 atoms, 25 k-points, bands at 4 k-points): 18 s on 16 vCPUs (AMD EPYC).", "r²SCAN+SOC single point with band energies (10 atoms, 25 k-points, with a search for the band edges over many further k-points): 11 s on 16 vCPUs (AMD EPYC).", "r²SCAN+SOC single point with independent-particle optics (10 atoms, 49 k-points, 3,136-point k-mesh for the optics, 174 empty bands): 29 min on 32 vCPUs (AMD EPYC).", "r²SCAN single point with independent-particle optics (10 atoms, 49 k-points, 3,136-point k-mesh for the optics, 87 empty bands): 3.2 min on 16 vCPUs (AMD EPYC).", "r²SCAN single point with independent-particle optics (10 atoms, 49 k-points, 87 empty bands): 2.6 min on 4 vCPUs (AMD EPYC).", "Together these used 17 vCPU-hours."]}}